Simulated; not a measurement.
{"formula": "MgPd14In", "space_group": "P4/mmm", "property": "relaxed structure and formation energy", "method": {"name": "r²SCAN", "program": "dft", "known_error": "On alloys and other crystals with few anions or none in our tests, it missed measured formation enthalpies by 0.05 eV per atom and volumes by 1.5% on average. Its competing phases and elements may have used any of our builds. Put on one zero, their energies agreed within 0.13 meV per atom in nine of ten, but about one magnetic run in fifty ended in another state."}, "notes": ["A learned potential took the relaxation's first steps, and DFT finished it. No distortion of lower symmetry was looked for, except any that an order of spins or orbitals brings, so the crystal may be unstable against one.", "The hull is built from a list of measured and predicted phases of these elements, in the same method. Most of those were relaxed by a learned potential and then loosely by DFT, which in a few left the potential's cell as it was.", "In our tests the cohesive energies of 22 transition metals missed by 0.4 eV per atom on average, and a compound carries its elements' errors in proportion.", "The states at the Fermi level are averaged over about 0.1 eV.", "A label such as Pd1 counts that element's sites, in the structure's order.", "The formation energy is relative to hcp Mg, fcc Pd (ferromagnetic in r²SCAN, unlike the real metal; the moments lower that metal by about 10 meV per Pd atom) and tetragonal In.", "Our list of phases has no other structure of this formula, so none was compared."], "structure": {"cell": {"a": 5.565, "c": 7.87}, "sites": [["Mg", "1a", 0, 0, 0], ["Pd", "1b", 0, 0, 0.5], ["Pd", "1d", 0.5, 0.5, 0.5], ["Pd", "2e", 0, 0.5, 0.5], ["Pd", "2f", 0, 0.5, 0], ["Pd", "8r", 0.2488, 0.2488, 0.2506], ["In", "1c", 0.5, 0.5, 0]], "relaxed_in": "r²SCAN", "before_relaxation": {"source": "a calculated one from the Alexandria database", "space_group": "P4/mmm", "cell": {"a": 5.634, "c": 7.914}, "sites": [["Mg", "1a", 0, 0, 0], ["Pd", "1b", 0, 0, 0.5], ["Pd", "1d", 0.5, 0.5, 0.5], ["Pd", "2e", 0, 0.5, 0.5], ["Pd", "2f", 0, 0.5, 0], ["Pd", "8r", 0.2487, 0.2487, 0.2507], ["In", "1c", 0.5, 0.5, 0]]}}, "values": {"formation_energy_eV_per_atom": -0.25, "energy_above_hull_meV_per_atom": 11, "cohesive_energy_eV_per_atom": 4.09, "band_gap_eV": 0.0, "states_at_fermi_level_per_eV_per_atom": 1.15, "unenhanced_sommerfeld_coefficient_mJ_per_K2_per_mol_of_atoms": 2.71, "density_g_per_cm3": 11.1, "volume_Å3_per_atom": 15.23, "magnetic_order": "none", "dimensions_of_bonding": 3, "is_polar": false, "nearest_neighbours_Å": {"Pd–Pd": 2.77, "Mg–Pd": 2.78, "Pd–In": 2.78}, "neighbours": {"Mg": "12 Pd at 2.78 Å [cuboctahedron]", "Pd1, Pd2 and Pd3": "12 Pd at 2.77 to 2.79 Å [cuboctahedron]", "Pd4": "2 Mg at 2.78 Å, 2 In at 2.78 Å and 8 Pd at 2.79 Å [cuboctahedron]", "Pd5": "10 Pd at 2.77 to 2.80 Å, 1 Mg at 2.78 Å and 1 In at 2.79 Å [cuboctahedron]", "In": "12 Pd (4 at 2.78 and 8 at 2.79 Å) [cuboctahedron]"}, "shortest_distances_of_other_pairs_Å": {"Mg–In": 3.93}, "lowest_mixture_of_other_formulas": [{"formula": "MgPd7", "space_group": "Fm-3m", "share_of_atoms": 0.5, "formation_energy_eV_per_atom": -0.263, "structure_is_by_analogy": true}, {"formula": "Pd8In", "space_group": "I4/mmm", "share_of_atoms": 0.422, "formation_energy_eV_per_atom": -0.231, "structure_is_from": "Alexandria"}, {"formula": "Pd4In", "space_group": "I4/m", "share_of_atoms": 0.078, "formation_energy_eV_per_atom": -0.414, "structure_is_from": "our own calculations"}], "energy_above_that_mixture_meV_per_atom": 11}, "notes_on_the_results": {"notes": ["The relaxed crystal is itself among the listed phases, one from Alexandria.", "No lower state came from starting with parallel or opposed spins. The first, coarse run had moments, which died in the relaxation."]}, "run_times": {"relaxation_and_ground_state": ["The learned potential PET-MAD, first guess at the structure, which DFT may not use (16 atoms): 11 s on 4 vCPUs (AMD EPYC).", "r²SCAN single point, 16 runs (16 atoms): from 8 s (36 k-points, spin-polarised) to 80 s (150 k-points, spin-polarised, light settings) on 4 vCPUs, summing to 8.0 min.", "r²SCAN single point, 3 runs (16 atoms): from 7 s (150 k-points, spin-polarised, light settings) to 15 s (864 k-points) on 16 vCPUs (AMD EPYC), summing to 35 s.", "r²SCAN single point (16 atoms, 150 k-points, spin-polarised, light settings): 3 s on one H100 GPU.", "r²SCAN relaxation, 2 runs (16 atoms, 150 k-points, spin-polarised, 4 steps): 43 to 49 s each on 4 vCPUs.", "r²SCAN single point with band energies (16 atoms, 245 k-points, bands at 100 k-points): 79 s on 4 vCPUs (Intel Xeon Platinum 8488C).", "Together these used 54 vCPU-minutes and 3 s of an H100."]}}